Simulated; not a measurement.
{"material": "amorphous SiO₂/largely crystalline HfO₂ with an oxide layer of 50% Al and 50% Bi", "family": "dipole layers between amorphous silica and largely crystalline hafnia", "design": {"dopant": "Bi", "codopant": "Al", "share": 50}, "added_cations_1e14_per_cm2": {"Al": 3.63, "Bi": 3.63}, "method": "Learned potentials made this structure. NEP89 quenched the two films, and PET-MAD relaxed them, and then, with every mass set to 25 u, melted the middle of the stack at 5000 K, held it at 3200 K for 4.5 ps, cooled it to 1400 K in 9 ps and then to 100 K, and relaxed it. r²SCAN at 500 eV (PAW, Γ point, dipole correction) then relaxed it for up to 12 steps, towards 0.12 eV/Å. Atoms tagged 0 stayed where the potentials put them, and those tagged 2 moved as one body. The undoped stacks' and crystalline oxides' values were calculated beforehand in the DFT code, with the same PAW files. A threshold shift is the vacuum step of a blank, which is the same stack with a layer of HfO₂, less this stack's.", "check_against_measurements": "This method missed its check: for six elements, differences between mean shifts were 0.32 V off, where 0.25 was allowed and predicting no change gives 0.44. That supports a large change's direction, and not its size. The other quantities are unchecked. Measured with Al alone, in other stacks: +40 mV for each 10¹⁴/cm² (Suarez-Segovia et al., IEEE Electron Device Letters), and +0.12 V for 0.56 nm of its oxide (Zheng et al., IEEE Transactions on Electron Devices, 2022). No measured shift was compared for Bi.", "limits": "There is no silicon channel, gate metal or fixed charge, and the layer was put at the interface by hand. The potentials have no explicit long-range electrostatics. PET-MAD's energies favour large dipoles more than r²SCAN's do, so it probably exaggerates differences between layers. The slab's free faces can set its gap. The melt's height is fixed by an assumed volume for each oxide, which the added thickness mostly repeats.", "note": "This is one small glass. Its step scatters from glass to glass by 0.6 to 1.2 V, depending on the layer, so only the mean of many is a prediction. A state's shares are as the DFT code divides it among the atoms, and another division would give other shares.", "zero_of_the_shifts": "The blank only adds HfO₂ to HfO₂, which should shift nothing, yet its vacuum step lies 0.26 ± 0.05 V from that of the stack with no layer, for an unknown cause. So the zero of these shifts is unsure by about that much, and those from the blank were mostly more negative than the measured ones.", "threshold_shift_of_all_cells_V": {"mean": -0.333, "standard_error": 0.073, "cells": 126, "mean_from_the_stack_with_no_layer": -0.07}, "r2SCAN": {"vacuum_step_hafnia_less_silica_eV": -0.364, "slab_gap_eV": 3.495, "highest_filled_state_shares": {"Si": 0.01, "O": 0.81, "Hf": 0.01, "Bi": 0.17, "Al": 0.01}, "lowest_empty_state_shares": {"Si": 0.01, "O": 0.44, "Hf": 0.07, "Bi": 0.48, "Al": 0.0}, "threshold_shift_V": -0.884, "largest_force_left_eV_per_angstrom": 0.076, "dopants": {"Al": {"effective_coordination_number": 4.02, "oxygen_bond_angstrom": 1.785, "share_of_its_oxygens_on_Si": 0.21, "share_of_its_oxygens_on_Hf": 0.64}, "Bi": {"effective_coordination_number": 3.15, "oxygen_bond_angstrom": 2.129, "share_of_its_oxygens_on_Si": 0.09, "share_of_its_oxygens_on_Hf": 0.64}}, "Si_O_Si_bridges": 46, "oxygens_on_one_Si": 4, "O_O_bonds": 0}, "structure_from_the_learned_potentials": {"cell_angstrom": [10.5, 10.5, 29.0], "elements": "Si O O O O O O Si O Si O O Si O Si Si O O O O O O O Si O Si Si Si O Si O O Si O Si O O O Si Si O O O O O O Si Si O O O O O O Si Si O O O O O Si Si O O O O Si O Si O Si Hf O O Hf O O Hf Hf Hf O O Hf O O Hf O O O O O O Hf Hf O O Hf O O O O O O O O Hf O O Hf O O Hf Hf O O Hf O O O O O O Hf O Hf O O O Hf O O O Hf Hf Hf Hf O O O O O Hf Hf O Bi Al O Bi O O O O Al Al Bi O O O Bi O O Al O", "tags": "11101010101011101001100101010110001111101001011000011100110100110100000121111222111222112121221211121112111222122122121122212111121221212121222211111111111111111111", "positions_angstrom": [[7.494, 2.898, 13.39], [2.105, 10.392, 11.439], [7.27, 9.381, 18.186], [4.388, 4.452, 6.104], [2.324, 7.716, 11.658], [7.135, 4.186, 6.037], [2.101, 2.507, 11.856], [8.097, 5.47, 6.412], [6.561, 2.662, 12.063], [2.338, 1.19, 5.848], [6.268, 1.359, 9.835], [5.652, 2.505, 7.481], [5.487, 7.333, 9.665], [6.91, 6.566, 9.903], [8.941, 4.749, 11.606], [0.326, 8.301, 8.473], [7.9, 8.374, 11.786], [5.387, 7.601, 8.082], [7.51, 8.94, 7.015], [6.681, 0.052, 12.096], [3.881, 6.348, 12.989], [2.685, 3.723, 7.816], [7.8, 0.941, 7.606], [1.336, 3.686, 11.006], [9.202, 10.196, 5.46], [5.963, 1.337, 11.428], [0.176, 9.542, 5.791], [3.177, 6.354, 11.522], [9.549, 5.746, 5.711], [2.936, 1.266, 11.201], [9.381, 6.314, 11.491], [5.148, 8.707, 5.82], [6.307, 1.23, 8.253], [0.181, 9.492, 7.405], [1.491, 8.943, 11.078], [7.767, 5.64, 18.629], [9.492, 8.082, 9.444], [4.245, 6.494, 10.294], [7.358, 5.203, 9.144], [5.132, 10.328, 6.076], [9.799, 9.163, 18.126], [1.743, 5.409, 5.876], [5.978, 4.854, 8.318], [2.246, 5.046, 11.175], [0.517, 6.892, 7.683], [3.229, 1.596, 9.626], [4.418, 7.521, 14.022], [0.481, 6.482, 6.109], [0.49, 7.967, 5.323], [2.345, 2.781, 5.391], [3.814, 0.568, 5.531], [5.614, 8.72, 10.499], [1.516, 8.742, 9.464], [10.366, 3.958, 11.605], [2.765, 4.144, 6.246], [6.256, 7.944, 6.751], [8.034, 4.316, 10.316], [5.463, 8.471, 13.122], [8.501, 5.274, 7.988], [4.401, 1.16, 11.827], [6.557, 0.323, 5.413], [7.849, 10.387, 6.344], [6.395, 8.981, 11.901], [10.479, 8.781, 11.684], [1.267, 0.123, 5.219], [1.112, 3.006, 9.538], [5.297, 0.058, 7.702], [2.272, 2.344, 8.561], [1.971, 1.234, 7.432], [5.749, 4.013, 6.927], [7.004, 6.656, 6.132], [9.254, 7.873, 11.055], [10.074, 2.218, 23.346], [7.329, 0.523, 20.04], [7.117, 3.908, 20.225], [0.763, 5.662, 19.547], [10.065, 0.495, 19.915], [3.676, 3.967, 23.773], [2.234, 7.466, 22.251], [4.825, 5.716, 23.339], [3.42, 3.984, 17.704], [7.385, 7.316, 16.635], [2.368, 5.693, 18.163], [10.072, 5.718, 23.355], [6.074, 5.716, 21.754], [6.116, 0.465, 23.72], [0.794, 2.24, 19.599], [1.903, 3.988, 20.17], [8.925, 7.469, 23.781], [0.522, 1.419, 14.99], [8.928, 0.474, 23.781], [2.092, 0.238, 19.948], [8.926, 3.966, 23.776], [4.823, 9.213, 23.345], [0.643, 9.138, 19.626], [0.824, 9.211, 21.769], [7.019, 4.467, 16.536], [8.78, 4.157, 17.575], [5.071, 6.273, 17.894], [0.867, 3.969, 23.719], [7.255, 7.608, 20.097], [1.302, 5.918, 14.979], [10.13, 3.931, 19.167], [3.352, 9.214, 21.957], [8.304, 0.046, 16.148], [4.653, 9.155, 17.982], [3.484, 7.424, 18.572], [8.604, 2.219, 21.957], [0.868, 0.468, 23.719], [7.49, 7.468, 22.248], [9.701, 4.059, 15.861], [3.676, 7.466, 23.772], [10.075, 9.217, 23.356], [6.048, 5.639, 19.679], [8.603, 9.22, 21.97], [3.348, 5.716, 21.956], [8.767, 0.488, 18.321], [0.831, 2.217, 21.764], [4.793, 3.996, 19.277], [0.01, 1.597, 17.715], [0.822, 5.721, 21.768], [3.355, 2.215, 21.963], [6.117, 3.973, 23.72], [6.134, 2.293, 19.459], [3.677, 0.464, 23.776], [5.906, 9.293, 19.717], [8.746, 1.905, 13.445], [4.83, 0.604, 19.724], [5.159, 2.096, 17.469], [7.49, 0.469, 22.253], [2.041, 7.468, 20.077], [8.602, 5.719, 21.966], [6.116, 7.462, 23.715], [8.55, 7.518, 18.485], [7.487, 3.969, 22.248], [3.383, 0.336, 18.355], [4.823, 2.216, 23.352], [2.475, 2.193, 18.342], [6.077, 2.222, 21.769], [10.046, 7.352, 19.92], [0.866, 7.468, 23.729], [6.077, 9.212, 21.762], [2.238, 3.966, 22.247], [2.24, 0.465, 22.248], [2.581, 0.37, 16.405], [0.824, 3.875, 14.554], [5.872, 3.14, 16.161], [10.026, 6.208, 17.602], [9.53, 0.176, 14.357], [6.511, 2.678, 14.636], [0.577, 8.806, 15.477], [3.375, 8.44, 14.872], [2.144, 8.898, 17.893], [5.96, 5.89, 16.393], [1.343, 1.67, 16.52], [10.117, 6.917, 15.468], [7.818, 2.35, 18.135], [4.748, 7.525, 20.07], [5.398, 6.861, 15.087], [6.511, 9.191, 16.191], [2.003, 3.295, 16.222], [4.591, 4.388, 16.166], [2.19, 9.181, 15.969], [8.169, 4.391, 12.993]]}, "structure_after_r2SCAN": {"cell_angstrom": [10.5, 10.5, 29.0], "elements": "Si O O O O O O Si O Si O O Si O Si Si O O O O O O O Si O Si Si Si O Si O O Si O Si O O O Si Si O O O O O O Si Si O O O O O O Si Si O O O O O Si Si O O O O Si O Si O Si Hf O O Hf O O Hf Hf Hf O O Hf O O Hf O O O O O O Hf Hf O O Hf O O O O O O O O Hf O O Hf O O Hf Hf O O Hf O O O O O O Hf O Hf O O O Hf O O O Hf Hf Hf Hf O O O O O Hf Hf O Bi Al O Bi O O O O Al Al Bi O O O Bi O O Al O", "tags": "11101010101011101001100101010110001111101001011000011100110100110100000121111222111222112121221211121112111222122122121122212111121221212121222211111111111111111111", "positions_angstrom": [[7.875, 2.736, 13.302], [2.309, 10.281, 11.375], [8.07, 9.285, 17.926], [4.388, 4.452, 6.104], [2.47, 7.612, 11.666], [7.135, 4.186, 6.037], [2.128, 2.39, 11.808], [8.097, 5.47, 6.412], [6.789, 2.597, 12.069], [2.338, 1.19, 5.848], [6.314, 1.372, 9.828], [5.652, 2.505, 7.481], [5.547, 7.326, 9.655], [6.967, 6.562, 9.887], [9.05, 4.737, 11.597], [0.326, 8.301, 8.473], [8.055, 8.414, 11.77], [5.387, 7.601, 8.082], [7.51, 8.94, 7.015], [6.757, 0.031, 12.069], [4.186, 6.225, 12.921], [2.685, 3.723, 7.816], [7.8, 0.941, 7.606], [1.433, 3.639, 11.002], [9.202, 10.196, 5.46], [6.077, 1.338, 11.434], [0.176, 9.542, 5.791], [3.35, 6.262, 11.537], [9.549, 5.746, 5.711], [3.046, 1.214, 11.154], [9.463, 6.305, 11.475], [5.148, 8.707, 5.82], [6.307, 1.23, 8.253], [0.181, 9.492, 7.405], [1.658, 8.836, 11.042], [8.589, 5.584, 18.354], [9.52, 8.112, 9.447], [4.326, 6.452, 10.247], [7.378, 5.18, 9.156], [5.132, 10.328, 6.076], [10.613, 9.124, 17.904], [1.743, 5.409, 5.876], [5.978, 4.854, 8.318], [2.43, 4.935, 11.204], [0.517, 6.892, 7.683], [3.281, 1.597, 9.584], [4.907, 7.257, 13.999], [0.481, 6.482, 6.109], [0.49, 7.967, 5.323], [2.345, 2.781, 5.391], [3.814, 0.568, 5.531], [5.716, 8.713, 10.474], [1.584, 8.648, 9.429], [10.492, 3.995, 11.583], [2.765, 4.144, 6.246], [6.256, 7.944, 6.751], [8.105, 4.318, 10.318], [5.694, 8.381, 13.076], [8.501, 5.274, 7.988], [4.504, 1.237, 11.807], [6.557, 0.323, 5.413], [7.849, 10.387, 6.344], [6.537, 8.962, 11.855], [10.651, 8.706, 11.667], [1.267, 0.123, 5.219], [1.13, 2.988, 9.535], [5.297, 0.058, 7.702], [2.272, 2.344, 8.561], [1.971, 1.234, 7.432], [5.749, 4.013, 6.927], [7.004, 6.656, 6.132], [9.376, 7.862, 11.057], [10.965, 2.155, 23.086], [8.192, 0.434, 19.792], [7.977, 3.839, 19.957], [1.57, 5.648, 19.3], [10.905, 0.45, 19.674], [4.568, 3.904, 23.513], [3.125, 7.403, 21.991], [5.716, 5.652, 23.079], [4.073, 3.956, 17.612], [8.125, 7.208, 16.35], [3.135, 5.71, 17.896], [10.964, 5.654, 23.095], [6.965, 5.653, 21.494], [7.007, 0.402, 23.461], [1.583, 2.191, 19.368], [2.787, 3.95, 19.854], [9.816, 7.406, 23.522], [1.185, 1.454, 14.78], [9.819, 0.411, 23.521], [2.955, 0.214, 19.704], [9.817, 3.903, 23.517], [5.714, 9.15, 23.085], [1.504, 9.106, 19.384], [1.715, 9.148, 21.51], [7.723, 4.283, 16.375], [9.53, 4.034, 17.376], [5.884, 6.22, 17.657], [1.758, 3.906, 23.46], [8.102, 7.53, 19.844], [1.987, 5.929, 14.706], [10.938, 3.904, 18.948], [4.243, 9.151, 21.697], [9.058, -0.033, 15.917], [5.448, 9.133, 17.745], [4.305, 7.4, 18.306], [9.495, 2.156, 21.698], [1.759, 0.404, 23.46], [8.381, 7.405, 21.988], [10.394, 4.089, 15.633], [4.567, 7.402, 23.512], [10.966, 9.154, 23.097], [6.88, 5.568, 19.42], [9.494, 9.157, 21.71], [4.239, 5.653, 21.696], [9.571, 0.412, 18.092], [1.722, 2.154, 21.504], [5.631, 3.904, 19.024], [0.726, 1.613, 17.478], [1.713, 5.657, 21.508], [4.246, 2.152, 21.703], [7.008, 3.909, 23.46], [6.955, 2.197, 19.3], [4.568, 0.401, 23.516], [6.725, 9.205, 19.483], [9.181, 1.817, 13.173], [5.663, 0.495, 19.6], [5.859, 1.811, 17.365], [8.382, 0.406, 21.993], [2.895, 7.405, 19.84], [9.493, 5.656, 21.707], [7.007, 7.399, 23.456], [9.384, 7.461, 18.237], [8.378, 3.906, 21.988], [4.301, 0.39, 18.109], [5.714, 2.153, 23.092], [3.204, 2.133, 18.091], [6.968, 2.159, 21.509], [10.873, 7.314, 19.682], [1.758, 7.405, 23.469], [6.968, 9.149, 21.503], [3.13, 3.902, 21.987], [3.131, 0.402, 21.989], [3.29, 0.311, 16.197], [1.55, 3.877, 14.383], [6.54, 2.95, 16.119], [10.85, 6.208, 17.354], [10.217, 0.194, 14.114], [7.045, 2.342, 14.61], [1.272, 8.829, 15.215], [4.037, 8.096, 15.083], [2.876, 8.827, 17.705], [6.706, 5.727, 16.158], [2.078, 1.63, 16.3], [10.822, 6.919, 15.236], [8.544, 2.24, 17.888], [5.579, 7.463, 19.811], [6.088, 6.504, 14.752], [7.29, 9.1, 15.952], [2.691, 3.288, 16.048], [5.294, 4.212, 16.098], [2.843, 9.11, 15.885], [8.354, 4.313, 12.992]]}, "run_times": ["melt and quench of 2 cells with the learned potential PET-MAD, 64 runs (164 atoms): 3,528 to 5,524 s each on 4 vCPUs (AMD EPYC).", "r²SCAN relaxation, 128 runs (164 atoms): 132 to 892 s each on 16 vCPUs (AMD EPYC, Intel Xeon).", "HSE06 single point, 4 runs (164 atoms): 434 to 742 s each on 16 vCPUs (AMD EPYC, Intel Xeon)."]}